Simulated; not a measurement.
{"formula": "AuSbSe", "space_group": "Cm", "property": "Mössbauer parameters", "of": {"nucleus": "197Au"}, "method": {"name": "r²SCAN+rVV10", "program": "dft", "known_error": "Those of linear gold(I) were 11 to 38% too small, and those of square-planar gold(III) up to 1.9 mm/s off, most of all where the measured one is near zero."}, "notes": ["Spin–orbit coupling is left out, which can move the gradients at and beside Au and Sb. In our tests it moved some heavy elements' by next to nothing, and Bi's in Bi₂Se₃ by over half.", "The line was fitted to shifts from −1.47 to +2.45 mm/s, so one outside that range may be further off."], "caution": "The crystal's structure or ground state is in some doubt; see the notes after the results.", "structure": {"cell": {"a": 7.718, "b": 3.954, "c": 4.793, "beta": 91.77}, "sites": [["Au", "2a", 0, 0, 0], ["Sb", "2a", 0.3626, 0, 0.3007], ["Se", "2a", 0.6118, 0, 0.6946]], "relaxed_in": "r²SCAN+rVV10", "starting_structure": "a calculated one from the Alexandria database"}, "values": {"sites": {"Au": {"isomer_shift_mm_per_s": null, "quadrupole_splitting_mm_per_s": 2.86, "Vzz_1e21_V_per_m2": 27.0, "asymmetry": 0.01, "Vzz_axis": "at 89° to its shortest bond (to Se)"}}}, "ground_state": {"method": "r²SCAN+rVV10", "program": "dft", "energy_above_hull_meV_per_atom": 38, "magnetic_order": "none"}, "notes_on_the_results": {"notes": ["The parameters are for atoms at rest. Velocities are for the γ ray of 77.3 keV. The splitting has the sign of eQVzz, for the ground level's tabulated quadrupole moment Q of +547 mb (Stone, IAEA, INDC(NDS)-0833, 2021).", "At Au the isomer shift comes out as +2.92 mm/s.", "By Löwdin's projections in the DFT code, Au's d orbitals hold 9.58 electrons, and dxy + dx²−y² − (dxz + dyz)/2 − dz² is −0.19, with z along the axis of Vzz. These counts move charge from anions to cations, so they compare only between sites with like neighbours, and to about 0.03 electron. A positive imbalance makes Vzz more positive, but uneven p orbitals, which aren't counted, often outweigh it.", "The isomer shift is against a source in Pt, from the density at the nucleus by a straight line that is fitted to the measured shifts of 12 sites. It misses those by nearly a fifth of their range, so the shift isn't given as a value.", "The remaining notes are on the crystal's structure and ground state.", "Another structure of this formula, one built by analogy with a form of AuSbTe, in space group C2/c, lies 37 meV per atom below the crystal."]}, "run_times": {"this_property": ["r²SCAN+rVV10 single point with electric field gradients (3 atoms, 14,400 k-points): 1.8 min on 16 vCPUs (Intel Xeon).", "r²SCAN+rVV10 single point with electric field gradients on a coarser k-mesh as a check (3 atoms, 6,534 k-points): 4.0 min on 4 vCPUs (Intel Xeon).", "r²SCAN+rVV10 single point (3 atoms, 3,024 k-points): 29 s on 16 vCPUs (AMD EPYC).", "Together these used 53 vCPU-minutes."]}}